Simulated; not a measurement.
{"formula": "HfRuP", "space_group": "Pnma", "property": "Bader charges", "method": {"name": "r²SCAN, with Bader's analysis of the density", "program": "our DFT code", "known_error": "In our tests on over 100 crystals, our DFT code's and VASP's mean charges of an element differed by 0.01 e in the median, and by about 0.3 e at most, in perchlorates, where our DFT code's match a calculation with all the electrons."}, "notes": ["A Bader charge is not an oxidation state: in a salt it's usually smaller, and in an alloy it also counts how the atoms share the space.", "Our own script averages the atoms' charges, and gives any maximum of the density on a bond between two like atoms of a non-metal or metalloid to those atoms.", "Electrons between the atoms, as in an electride, count as an atom's unless the density has a maximum there.", "The values leave out spin–orbit coupling."], "values": {"mean_charges_e": {"Hf": 1.69, "Ru": -0.61, "P": -1.07}, "mean_basin_volumes_Å3": {"Hf": 12.7, "Ru": 16.4, "P": 15.6}}, "structure": {"cell": {"a": 6.37, "b": 3.852, "c": 7.297}, "sites": [["Hf", "4c", 0.0238, 0.25, 0.1804], ["Ru", "4c", 0.1539, 0.25, 0.5602], ["P", "4c", 0.2734, 0.25, 0.8769]], "relaxed_in": "r²SCAN", "starting_structure": "a calculated one from the Alexandria database"}, "ground_state": {"method": "r²SCAN", "program": "our DFT code", "energy_above_hull_meV_per_atom": 0, "magnetic_order": "none"}, "run_times": {"this_property": ["Our DFT code, r²SCAN single point with Bader charges (12 atoms, 500 k-points): 59 s on 4 vCPUs (Intel Xeon)."]}}